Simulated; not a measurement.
{"formula": "BaLaAgTe2Se", "space_group": "Cmcm", "property": "relaxed structure and formation energy", "method": {"name": "r²SCAN+rVV10", "program": "dft", "known_error": "On compounds with a large volume per atom in our tests, it missed measured formation enthalpies by 0.06 eV per atom and volumes by 1.7% on average. Its competing phases and elements may have used one too. Put on one zero, their energies agreed within 0.13 meV per atom in nine of ten, but about one magnetic run in fifty ended in another state."}, "notes": ["A learned potential took the relaxation's first steps, and DFT finished it. No distortion of lower symmetry was looked for, except any that an order of spins or orbitals brings, so the crystal may be unstable against one.", "The values with spin–orbit coupling rest on a further run, with no atom moved. All the others leave it out.", "The hull is built from a list of measured and predicted phases of these elements, in the same method. Most of those were relaxed by a learned potential and then loosely by DFT, which in a few left the potential's cell as it was.", "In our tests the cohesive energies of 22 transition metals missed by 0.4 eV per atom on average, and a compound carries its elements' errors in proportion.", "Our list of phases has no other structure of this formula, so none was compared.", "r²SCAN+rVV10 puts Cu's and Ag's filled d levels too high, so such a compound's gap is typically 0.6 to 1.1 eV too narrow, and can close.", "With spin–orbit coupling a gap in r²SCAN+rVV10 is usually too narrow, so it needn't be nearer the real one than the gap without."], "values": {"formation_energy_eV_per_atom": -1.672, "energy_above_hull_meV_per_atom": 0, "cohesive_energy_eV_per_atom": 4.56, "band_gap_eV": 1.36, "gap_is_direct": false, "least_direct_gap_eV": 1.75, "density_g_per_cm3": 6.24, "volume_Å3_per_atom": 31.88, "magnetic_order": "none", "formation_energy_with_spin_orbit_eV_per_atom": -1.667, "band_gap_with_spin_orbit_eV": 1.18, "least_direct_gap_with_spin_orbit_eV": 1.63, "dimensions_of_bonding": 3, "is_polar": false, "nearest_neighbours_Å": {"Ag–Se": 2.73, "Ag–Te": 2.79, "La–Se": 3.02, "Ba–Se": 3.3}, "neighbours": {"Ag": "2 Se at 2.73 Å, 2 Te at 2.79 Å and 4 La at 3.64 Å [AgSe₂Te₂ tetrahedron, angles 100 to 113°]", "Ba": "2 Se at 3.30 Å and 6 Te (4 at 3.60 and 2 at 3.72 Å)", "La": "2 Se at 3.02 Å, 4 Te at 3.23 Å and 4 Ag at 3.64 Å [LaSe₂Te₄ octahedron, angles 87 to 93°]", "Te": "1 Ag at 2.79 Å, 2 La at 3.23 Å and 3 Ba (2 at 3.60 and 1 at 3.72 Å)", "Se": "2 Ag at 2.73 Å (113° apart), 2 La at 3.02 Å and 2 Ba at 3.30 Å"}, "shortest_distances_of_other_pairs_Å": {"Ag–Ba": 3.89}, "lowest_mixture_of_other_formulas": [{"formula": "BaLaAgTe3", "space_group": "Cmcm", "share_of_atoms": 0.5, "formation_energy_eV_per_atom": -1.561, "structure_is_by_analogy": true}, {"formula": "BaLa2Se4", "space_group": "I-42d", "share_of_atoms": 0.292, "formation_energy_eV_per_atom": -2.383, "structure_is_from": "the Materials Project"}, {"formula": "BaAg2Te2", "space_group": "Pnma", "share_of_atoms": 0.208, "formation_energy_eV_per_atom": -0.917, "structure_is_from": "the Materials Project"}], "energy_above_that_mixture_meV_per_atom": -5}, "structure": {"cell": {"a": 4.563, "b": 14.907, "c": 11.25}, "sites": [["Ag", "4c", 0, 0.4738, 0.25], ["Ba", "4c", 0, 0.7347, 0.25], ["La", "4a", 0, 0, 0], ["Te", "8f", 0, 0.3538, 0.0596], ["Se", "4c", 0, 0.0745, 0.25]], "relaxed_in": "r²SCAN+rVV10", "before_relaxation": {"source": "a calculated one from the Open Quantum Materials Database", "space_group": "Cmcm", "cell": {"a": 4.564, "b": 15.093, "c": 11.32}, "sites": [["Ag", "4c", 0, 0.4721, 0.25], ["Ba", "4c", 0, 0.7345, 0.25], ["La", "4a", 0, 0, 0], ["Te", "8f", 0, 0.354, 0.0583], ["Se", "4c", 0, 0.0739, 0.25]]}}, "notes_on_the_results": {"notes": ["Through its 2 Te and 2 Se, Ag shares edges with 3 Ba and 4 La, and corners with 2 Ag (Ag–Se–Ag 113°) and 4 Ba. Through its 6 Te and 2 Se, Ba shares faces with 2 Ba, edges with 3 Ag, 4 Ba and 6 La, and corners with 4 Ag and 4 La. Through its 4 Te and 2 Se, La shares edges with 4 Ag, 6 Ba and 2 La, and corners with 4 Ba and 2 La (La–Se–La 137°).", "The formation energy is relative to fcc Ag, bcc Ba, double hcp La, trigonal Te and trigonal Se.", "No moments survive from a start with parallel spins.", "The band gap is indirect, from Γ to the zone-boundary point k = (0, 1, 0). The least direct gap lies at a point near k = (0, 0.59, 0). Here k is in the reciprocal axes of the conventional cell."]}, "run_times": {"relaxation_and_ground_state": ["The learned potential PET-MAD, first guess at the structure, which DFT may not use (12 atoms): 14 s on 4 vCPUs (AMD EPYC).", "r²SCAN+rVV10 single point, 3 runs (12 atoms): from 16 s (24 k-points) to 31 s (120 k-points) on 4 vCPUs (AMD EPYC), summing to 69 s.", "r²SCAN+rVV10 relaxation (12 atoms, 24 k-points, 5 steps): 28 s on 4 vCPUs (AMD EPYC).", "r²SCAN+rVV10 single point with band energies (12 atoms, 24 k-points, bands at 49 k-points): 11 s on 16 vCPUs (AMD EPYC).", "r²SCAN+rVV10 single point with band energies (12 atoms, 24 k-points, bands at 15 k-points): 20 s on 4 vCPUs (AMD EPYC).", "r²SCAN+rVV10+SOC single point with band energies, 2 runs (12 atoms, 24 k-points): 20 s (bands at 10 k-points) and 23 s (with a search for the band edges over many further k-points) on 16 vCPUs (AMD EPYC).", "Together these used 23 vCPU-minutes."]}}